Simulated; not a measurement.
{"formula": "AgSiP", "space_group": "R3m", "property": "dielectric response", "method": {"name": "r²SCAN perturbation theory, at 0 K", "program": "dft", "known_error": "In our tests against measurements, in r²SCAN, electronic permittivities over 5, in transition metals' compounds, were typically 16% too high (12 crystals), and static ones under 20 in those compounds were 13% off (10, mostly measured at room temperature)."}, "notes": ["In our tests on crystals that have gaps under 1.5 eV and no Pb or Bi, the electronic permittivity was up to 40% off.", "The indices and the reflectance, at normal incidence, hold well below the gap and above the vibrations, and the polarisability is by Clausius and Mossotti's relation. A single permittivity is a mean over directions, and the single index and the reflectance follow from the mean electronic permittivity. The principal indices are listed lowest first, and the birefringence is their spread.", "Tensors have x along a and y in the plane of a and b, and a Born tensor is that of the atom at its site's listed position, with a row for each direction of the field.", "The listed frequencies are harmonic, at Γ and transverse, with each degenerate set given once. Stability away from Γ wasn't calculated.", "The static permittivity is for a cell that keeps its shape, so it leaves out any part from a piezoelectric strain."], "caution": "Some of these results are doubtful; see the notes after them.", "values": {"static_permittivity": 12.5, "electronic_permittivity": 11.8, "ionic_permittivity": 0.63, "refractive_index": 3.44, "principal_refractive_indices": [3.345, 3.483, 3.483], "birefringence": 0.139, "reflectance_below_the_gap": 0.302, "electronic_polarisability_Å3_per_formula_unit": 11.6, "static_permittivity_tensor": [[13.0, 0, 0], [0, 13.0, 0], [0, 0, 11.4]], "electronic_permittivity_tensor": [[12.1, 0, 0], [0, 12.1, 0], [0, 0, 11.2]], "born_charges_e": [{"site": "Ag", "mean": 0.35, "tensor": [[0.38, 0, 0], [0, 0.38, 0], [0, 0, 0.29]]}, {"site": "Si", "mean": 1.08, "tensor": [[1.19, 0, 0], [0, 1.19, 0], [0, 0, 0.86]]}, {"site": "P", "mean": -1.43, "tensor": [[-1.57, 0, 0], [0, -1.57, 0], [0, 0, -1.14]]}], "infrared_active_frequencies_cm-1": [85, 277, 473, 527], "permittivity_that_each_adds": [0.25, 0.01, 0.3, 0.06], "other_optical_frequencies_cm-1": [], "highest_polar_longitudinal_frequency_cm-1": 531}, "structure": {"cell": {"a": 3.481, "c": 17.728}, "sites": [["Ag", "3a", 0, 0, 0], ["Si", "3a", 0, 0, 0.1365], ["P", "3a", 0, 0, 0.8626]], "relaxed_in": "r²SCAN", "starting_structure": "a guess, made by putting other elements into another crystal's structure, and relaxing or resizing it with learned potentials"}, "ground_state": {"method": "r²SCAN", "program": "dft", "energy_above_hull_meV_per_atom": 57, "magnetic_order": "none"}, "notes_on_the_results": {"notes": ["The k-mesh may be coarse for the vibrations. It wasn't refined further, since a small error in their forces would change the static permittivity by under 4%.", "The least direct gap is only 1.32 eV in r²SCAN, whose gaps are usually too narrow, so the electronic permittivity and the figures that grow with it may be too large. In our tests r²SCAN's ε∞ was 7% above measurement in GaAs, but 29% in Cu₂O, whose band edge has d states.", "Of the 0.63 that the ions add to the mean permittivity, 0.30 comes from the vibration at 473 cm⁻¹ (kinetic energy 52% Si and 48% P), 0.25 from that at 85 cm⁻¹ (35% Ag, 34% P and 31% Si) and 0.06 from that at 527 cm⁻¹ (57% Si and 43% P). The polar vibrations' mean frequency, weighted by what each adds and taken over inverse squares, is 132 cm⁻¹.", "The lowest optical vibration's kinetic energy is 35% Ag, 34% P and 31% Si, and the highest one's 57% Si and 43% P.", "The remaining notes are on the crystal's structure and ground state.", "At its size, the gap in r²SCAN is typically 20 to 40% too narrow, by our tests, and can be under half the real one."]}, "run_times": {"this_property": ["r²SCAN DFPT Γ-point phonons, permittivity and Born charges with their ground state (3 atoms, 392 k-points, 2,646-point k-mesh for the density and further k-points of its own for the field's response): 2.6 min on 4 vCPUs (Intel Xeon)."]}}